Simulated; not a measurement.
{"formula": "Gd2MoO6", "space_group": "I-42m", "property": "magnetic ground state among collinear orders", "method": {"name": "r²SCAN", "program": "dft", "known_error": "On compounds whose moments are Gd's in our tests, it told rightly whether a magnet has a net moment or is an antiferromagnet in 74 of 88, and gave a net moment to 14 of the 68 antiferromagnets. Its competing phases and elements may have used any of our builds. Put on one zero, their energies agreed within 0.13 meV per atom in nine of ten, but about one magnetic run in fifty ended in another state."}, "notes": ["The moments are spins alone, and a site's is that within a sphere whose radius is about 0.4 of its atom's shortest bond.", "In a wide-gap oxide of Ti, V, Nb, Ta, Mo or W, the gap in r²SCAN is typically 0 to 15% below the measured edge of absorption, by our tests."], "caution": "Some of these results are doubtful; see the notes after them.", "structure": {"cell": {"a": 4.127, "c": 15.593}, "sites": [["Gd", "4e", 0, 0, 0.317], ["Mo", "2a", 0, 0, 0], ["O", "4d", 0, 0.5, 0.25], ["O", "8i", 0.2393, 0.2393, 0.0692]], "relaxed_in": "r²SCAN", "starting_structure": "a calculated one from the Alexandria database"}, "values": {"magnetic_order": "antiferromagnetic", "kind_of_order_is_decided_in_this_method": true, "net_moment_μB_per_formula_unit": 0.0, "site_moments_μB": {"Gd": [6.87, -6.87]}, "list_of_orders": [{"order": "the ground state's order (spins opposed in all of the Gd–Gd pairs at 3.59 Å, none at 4.13 Å and all at 5.71 Å)", "energy_meV_per_magnetic_atom": -4.3}, {"order": "spins opposed in all of the Gd–Gd pairs at 3.59 Å, none at 4.13 Å and none at 5.71 Å", "energy_meV_per_magnetic_atom": -4.2}, {"order": "spins opposed in half of the Gd–Gd pairs at 3.59 Å, all at 4.13 Å and none at 5.71 Å", "energy_meV_per_magnetic_atom": -2.8}, {"order": "spins opposed in half of the Gd–Gd pairs at 3.59 Å, all at 4.13 Å and all at 5.71 Å", "energy_meV_per_magnetic_atom": -2.8}, {"order": "parallel spins", "energy_meV_per_magnetic_atom": 0}]}, "ground_state": {"method": "r²SCAN", "program": "dft", "energy_above_hull_meV_per_atom": 77}, "notes_on_the_results": {"notes": ["By their coarse meshes of k-points, the list's energies can be several meV off.", "The crystal lies 77 meV per atom above another structure of this formula, one from the Materials Project in space group C2/c.", "Spins are opposed in all of the Gd–Gd pairs at 3.59 Å and in none at 4.13 Å. The spins form alternating (001) layers, 2.1 to 5.7 Å apart.", "This is the lowest state found from eight collinear starts. The list's distances and energies, per Gd, are from rougher runs with fewer k-points, on the structure relaxed from parallel spins. With the full k-points, and relaxed only where that promised a gain, this state lies 4.3 meV per Gd below parallel spins. Relaxing this order promised next to no gain, so its structure is the one to which the parallel start relaxed. The list leaves out further states, from −2.5 up."]}}